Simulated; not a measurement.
{"film": "amorphous La₂Hf₂O₇", "guest": "Pb", "charge": "+2", "method": "Plane-wave PAW DFT in our DFT code, at Γ, in fixed periodic cells with one added atom of the guest. Many starts were proposed by a learned potential, and r²SCAN found every structure here, with a cutoff of 330 eV, coarse grids and a held total spin. Energies are single points at those structures, with a free spin and the program's search for lower electronic states, in r²SCAN, r²SCAN+rVV10 and PBEsol at 570 eV, and in HSE06 and DD-PBE0 at 510 eV. (The cutoffs are smooth, and the program's warnings quote their upper ends, 10% higher.) Another method may prefer another site, spin or path than r²SCAN's. DD-PBE0 is PBE0 with 1/ε∞ of exact exchange, here 0.24. A full shell with a wide gap was tested for a magnetic state only in r²SCAN. There is no spin–orbit coupling, and no thermal or zero-point term. A cell's highest filled and lowest empty Kohn–Sham levels are given where they lie at the guest, shifted for its images, which can put them outside the gap.", "cells": "The film is modelled by 6 periodic cells, with no surface, which were chosen from 8 for a low energy and a wide gap. First the learned potential PET-MAD-S 1.6 quenched them from the melt at a median rate of about 80 K/ps, with springs to keep hot anions from pairing. r²SCAN, in an earlier build of our DFT code, then aged each by keeping whichever of over 100 local disturbances lowered it, and r²SCAN+rVV10 relaxed it to zero stress. This record uses 2 of them.", "check_against_measurements": "This film and charge haven't been checked. In the method's main check, which it missed, singly charged ions' barriers in SiO₂ and As₂Se₃ were about a quarter too low. Six looser comparisons were from 56% too low to 31% too high, and four disputed or doubtful measurements were missed by factors of 2 to 9.", "known_errors": "Cells' barriers scatter by a median 21% of their mean. A missed chain leaves a barrier too high, and a missed site too low. Searched twice as hard from another seed, 11 barriers under 2.8 eV moved by a mean of 7% (37% at worst). Higher ones are usually too high: 11 moved by a mean of 12% (39% at worst), mostly downwards. The RPA, at r²SCAN's structures, differed from 113 full shells' barriers by a mean of 4%, and VASP's r²SCAN from 14 barriers by 1%. In cells four times as large, 9 barriers at charge +1 moved by a mean of 1.4%, and 3 other saddles weren't found again. Real films have rarer and deeper traps, and other defects, than a few small cells do.", "film_alone": {"atoms_in_a_cell": {"Hf": 20, "La": 20, "O": 70}, "density_g_per_cm3": 7.73, "r²SCAN_permittivity_at_Γ_as_a_median_of_three_cells": {"static": 21.91, "optical": 4.13}, "gap_at_Γ_eV": {"r²SCAN": 4.1, "r²SCAN+rVV10": 4.03, "PBEsol": 3.6, "HSE06": 5.19, "DD-PBE0": 5.84}}, "definitions": "A cell's barrier is the highest top on the lowest chain of hops found that takes the guest from its lowest site to a site at least 10 Å away, and counts from the lowest site. The search, in r²SCAN, pulled the guest from the low sites in many directions, ran elastic bands between some of them, converged the saddles that mattered, and relaxed to both sides of each. The other methods were run only at the first site and r²SCAN's one or two highest tops, so they can miss their own highest. It's that atom's own barrier, with no field and no other defect. The charge is the whole cell's, and the barrier has no correction for its images. The film's strain energy is that of its atoms as they stand, with the guest taken away, over the untouched film. Its lasting change compares the last site with the first, each emptied and relaxed. Two of the film's atoms count as bonded up to 0.33 Å over their covalent radii's sum, unless both are Si, Ge, B or P and they share two or more N, O or C neighbours. A bond is listed as broken or made only if their distance also changes by over 0.5 Å, and a metal's contacts with metals, Si or Ge aren't listed.", "this_charge's_mean_energy_over_the_stablest_at_mid-gap_eV": {"r²SCAN": 0.0, "HSE06": 0.0}, "mean_barrier_eV": {"r²SCAN": 3.26, "r²SCAN+rVV10": 3.25, "PBEsol": 2.99, "HSE06": 3.32, "DD-PBE0": 3.33}, "methods_spread_percent_of_r²SCAN's": 10, "methods_agree_on_the_cells'_order": true, "rates": {"about": "log₁₀ of the rate a second of such a move, from each method's mean barrier, with an assumed prefactor of 10¹³ a second, no field, and the film and the charge unchanged. An error of 0.2 eV is 1.5 powers of ten at 400 °C.", "100 °C": {"r²SCAN": -31.0, "r²SCAN+rVV10": -30.9, "PBEsol": -27.4, "HSE06": -31.8, "DD-PBE0": -32.0, "r²SCAN's_slowest_and_fastest_cells": [-38.6, -23.4]}, "400 °C": {"r²SCAN": -11.4, "r²SCAN+rVV10": -11.3, "PBEsol": -9.4, "HSE06": -11.9, "DD-PBE0": -11.9, "r²SCAN's_slowest_and_fastest_cells": [-15.6, -7.2]}}, "by_cell": {"cell 1": {"search": "6 paths that a learned potential proposed, 213 pulls and 13 bands met 103 sites and 24 converged saddles, in 9,978 force calls, of which the last 3,945 gained little or nothing.", "barrier_eV": {"r²SCAN": 2.69, "r²SCAN+rVV10": 2.66, "PBEsol": 2.54, "HSE06": 2.85, "DD-PBE0": 2.84}, "r²SCAN": {"lowest_site": {"film's_bonds_changed": {"broken": {"Hf–O": 1, "La–O": 8}, "made": {"Hf–O": 1, "La–O": 6}}, "neighbours_Å": "O 2.24, O 2.34, O 2.40, O 2.54, La 3.34", "guest's_Bader_charge_e": 1.26, "cell's_moment_μB": 0, "film's_strain_energy_eV": 2.71, "atoms_within_3.6_Å_of_the_guest_xyz": "O 0.52 1.98 -0.91; O -1.64 1.32 1.01; O -1.85 0.23 -1.51; O 1.17 0.71 2.14; O -2.00 -1.70 0.81; O 2.80 0.23 -0.31; Hf -3.05 -0.14 0.01; La 0.67 -3.08 -1.10; Hf 2.89 -0.23 1.69; La 0.73 2.97 1.44; Hf 2.52 1.93 -1.47; La -0.87 1.64 -3.07"}, "highest_top": {"distance_from_the_lowest_site_Å": 9.2, "film's_bonds_changed_since_then": {"broken": {"La–O": 3}, "made": {"Hf–O": 1, "La–O": 3}}, "neighbours_Å": "O 2.19, O 2.37, O 2.46, La 3.23", "guest's_Bader_charge_e": 1.29, "cell's_moment_μB": 0, "lowest_empty_level": {"over_the_film's_valence_edge_eV": 2.38, "share_on_the_guest": 0.43}, "film's_strain_energy_eV": 4.11, "atoms_within_3.6_Å_of_the_guest_xyz": "O -1.48 1.26 -1.02; O 0.55 -0.53 -2.25; O 2.44 0.28 0.15; O 0.96 -1.59 2.01; O 2.20 -2.22 -0.34; Hf 2.53 -0.54 -1.81; La -0.04 -3.17 0.59; O -3.06 0.32 1.38; Hf 2.91 -1.37 1.50; Hf -3.41 0.95 -0.55"}, "hops": [{"top_eV": 2.1, "neighbours_at_the_top_Å": "O 2.16, O 2.33, La 3.19", "next_site_eV": 1.81, "neighbours_there_Å": "O 2.25, O 2.28, O 2.43", "guest_moves_Å": 2.6, "film's_largest_move_Å": 0.9, "lesser_sites_passed": 1}, {"top_eV": 2.15, "neighbours_at_the_top_Å": "O 2.21, O 2.37, O 2.51, O 2.67, La 3.10", "next_site_eV": 1.29, "neighbours_there_Å": "O 2.20, O 2.22, O 2.33, O 2.69, O 2.69", "guest_moves_Å": 1.3, "film's_largest_move_Å": 2.3, "lesser_sites_passed": 3}, {"top_eV": 1.93, "neighbours_at_the_top_Å": "O 2.13, O 2.22, O 2.36, La 3.03", "next_site_eV": 0.46, "neighbours_there_Å": "O 2.23, O 2.31, O 2.36, O 2.50, O 2.69, La 3.27", "guest_moves_Å": 2.3, "film's_largest_move_Å": 2.0}, {"top_eV": 2.51, "neighbours_at_the_top_Å": "O 2.14, O 2.24, O 2.27, O 2.49, La 3.02, La 3.81", "next_site_eV": 1.09, "neighbours_there_Å": "O 2.19, O 2.33, O 2.37", "guest_moves_Å": 4.5, "film's_largest_move_Å": 1.9, "lesser_sites_passed": 2}, {"top_eV": 1.79, "top_is": "the highest point of a pull or a band, as no saddle converged", "neighbours_at_the_top_Å": "O 2.25, O 2.34, O 2.54, O 2.56, O 2.66, La 3.13", "next_site_eV": 1.6, "neighbours_there_Å": "O 2.24, O 2.36, O 2.40, O 2.57, La 3.29", "guest_moves_Å": 2.9, "film's_largest_move_Å": 1.1, "lesser_sites_passed": 3}, {"top_eV": 2.69, "neighbours_at_the_top_Å": "O 2.19, O 2.37, O 2.46, La 3.23", "next_site_eV": 1.46, "neighbours_there_Å": "O 2.32, O 2.34, O 2.68", "guest_moves_Å": 3.6, "film's_largest_move_Å": 3.4, "lesser_sites_passed": 3}], "film's_bonds_changed_at_the_end": {"broken": {"La–O": 4}, "made": {"La–O": 5}}, "lasting_change_in_the_film_eV": 0.0}}, "cell 2": {"search": "8 paths that a learned potential proposed, 184 pulls and 10 bands met 122 sites and 37 converged saddles, in 10,108 force calls, of which the last 4,734 gained little or nothing.", "barrier_eV": {"r²SCAN": 3.82, "r²SCAN+rVV10": 3.84, "PBEsol": 3.44, "HSE06": 3.79, "DD-PBE0": 3.81}, "r²SCAN": {"lowest_site": {"film's_bonds_changed": {"broken": {"Hf–O": 1, "La–O": 11}, "made": {"Hf–O": 2, "La–O": 10}}, "neighbours_Å": "O 2.15, O 2.25, O 2.38, O 2.60, La 3.15", "guest's_Bader_charge_e": 1.25, "cell's_moment_μB": 0, "highest_filled_level": {"over_the_film's_valence_edge_eV": -0.11, "share_on_the_guest": 0.22}, "film's_strain_energy_eV": 3.29, "atoms_within_3.6_Å_of_the_guest_xyz": "O 0.56 -1.88 -0.88; O 0.56 0.90 -1.98; O 1.99 1.05 0.77; O -2.21 0.82 -1.10; O -1.50 -1.89 1.37; La -2.52 0.11 1.88; O -1.67 2.24 1.62; Hf -1.31 1.18 -2.90; La 0.65 2.66 2.18; La 2.86 1.38 -1.47; O -1.43 -0.91 -3.09; La -1.61 -3.04 -0.77"}, "highest_top": {"distance_from_the_lowest_site_Å": 7.5, "film's_bonds_changed_since_then": {"broken": {"Hf–O": 2, "La–O": 8}, "made": {"Hf–O": 1, "La–O": 10}}, "neighbours_Å": "O 2.22, O 2.26, O 2.27, O 2.66, Hf 3.10", "guest's_Bader_charge_e": 1.24, "cell's_moment_μB": 0, "highest_filled_level": {"over_the_film's_valence_edge_eV": -0.06, "share_on_the_guest": 0.19}, "film's_strain_energy_eV": 4.81, "atoms_within_3.6_Å_of_the_guest_xyz": "O 1.30 0.12 -1.79; O -0.31 2.22 0.33; O -1.14 -1.37 -1.41; O -0.63 -2.22 1.32; O 2.52 1.35 0.41; O -1.47 1.26 -2.24; O -2.04 0.17 2.17; O 1.69 -0.57 2.44; La 2.97 -0.82 -0.11; Hf -0.33 -0.27 -3.07; Hf -0.24 -0.91 2.96; La -2.81 -1.42 0.52; Hf 1.54 2.92 -0.22; Hf -1.46 2.21 2.10; O -0.04 1.27 3.29"}, "hops": [{"top_eV": 3.21, "neighbours_at_the_top_Å": "O 2.15, O 2.28, O 2.40, O 2.63", "next_site_eV": 2.28, "neighbours_there_Å": "O 2.22, O 2.22, O 2.46, O 2.55, O 2.69, La 3.08", "guest_moves_Å": 6.7, "film's_largest_move_Å": 2.2, "lesser_sites_passed": 7}, {"top_eV": 3.27, "neighbours_at_the_top_Å": "O 2.24, O 2.29, O 2.38, O 2.51, O 2.62, La 3.08", "next_site_eV": 2.45, "neighbours_there_Å": "O 2.34, O 2.37, O 2.43, O 2.43, O 2.63, O 2.65", "guest_moves_Å": 0.9, "film's_largest_move_Å": 1.8, "lesser_sites_passed": 1}, {"top_eV": 3.6, "neighbours_at_the_top_Å": "O 2.15, O 2.29, O 2.43, O 2.48, Hf 2.88", "next_site_eV": 1.76, "neighbours_there_Å": "O 2.20, O 2.24, O 2.57, O 2.64, O 2.70, Hf 2.97, La 3.10", "guest_moves_Å": 3.2, "film's_largest_move_Å": 1.6, "lesser_sites_passed": 3}, {"top_eV": 2.68, "neighbours_at_the_top_Å": "O 2.34, O 2.37, O 2.38, O 2.40, O 2.50, O 2.63", "next_site_eV": 1.61, "neighbours_there_Å": "O 2.32, O 2.39, O 2.42, O 2.45, O 2.65, O 2.67", "guest_moves_Å": 2.7, "film's_largest_move_Å": 2.8, "lesser_sites_passed": 1}, {"top_eV": 3.82, "neighbours_at_the_top_Å": "O 2.22, O 2.26, O 2.27, O 2.66, Hf 3.10", "next_site_eV": 1.77, "neighbours_there_Å": "O 2.24, O 2.25, O 2.41, O 2.43, La 3.09", "guest_moves_Å": 3.4, "film's_largest_move_Å": 2.8, "lesser_sites_passed": 4}, {"top_eV": 3.43, "neighbours_at_the_top_Å": "O 2.21, O 2.37, O 2.54, O 2.62, La 3.16", "next_site_eV": 2.53, "neighbours_there_Å": "O 2.28, O 2.33, O 2.58, O 2.58, O 2.70", "guest_moves_Å": 1.7, "film's_largest_move_Å": 2.8, "lesser_sites_passed": 2}], "film's_bonds_changed_at_the_end": {"broken": {"La–O": 12}, "made": {"Hf–O": 1, "La–O": 11}}, "lasting_change_in_the_film_eV": -1.06}}}, "run_times": ["further relaxations at one charge, in r²SCAN at the searches' cutoff, in our DFT code, 2 runs (111 atoms): 95 to 110 s each on one H100.", "a stretch of the search for hops, in r²SCAN at the searches' cutoff, in our DFT code, 4 runs (111 atoms): 453 to 837 s each on one H100.", "searches for saddles and their ends with a learned potential, and not DFT, 4 runs (111 atoms): 408 to 631 s each on one shared H100.", "saddles from proposed paths, in r²SCAN at the searches' cutoff, in our DFT code, 2 runs (111 atoms): 125 to 263 s each on one H100.", "bands that could complete a lower chain, in r²SCAN at the searches' cutoff, in our DFT code (111 atoms): 33 s on one H100.", "single points in r²SCAN, with the search for lower states, in our DFT code, 8 runs (110 to 111 atoms): 430 to 1,220 s each on 8 vCPUs (AMD EPYC 9755).", "single points in r²SCAN, then r²SCAN+rVV10, then PBEsol, with the search for lower states, in our DFT code, 5 runs (111 atoms): 301 to 386 s each on 8 vCPUs (AMD EPYC 9755).", "single points in HSE06, then DD-PBE0, with the search for lower states, in our DFT code, 5 runs (111 atoms): 20 to 28 s each on one H100.", "relaxations of the film with the guest taken out, in r²SCAN at the searches' cutoff, in our DFT code, 2 runs (110 atoms): 1,150 to 1,350 s each on 4 vCPUs (AMD EPYC 9755)."]}